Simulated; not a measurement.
{"formula": "Ba2ReO5", "space_group": "Pnma", "property": "refractive index and optical absorption", "method": {"name": "r²SCAN by independent particles, moved to HSE06's gap, without excitons, local fields, phonons or spin–orbit coupling", "program": "dft", "known_error": "We have no test on magnets, and in our tests on 54 other crystals with direct gaps over 1.2 eV, it missed the refractive index measured below the gap by 3% on average."}, "notes": ["Spin–orbit coupling, which is left out, may change the gap and this spectrum.", "The onsets share the error of HSE06's gap. In our one test on a magnet of a 4d or 5d metal HSE06's gap was about 2 eV wider than the measured one, and in 44 magnetic insulators of 3d metals it missed by 0.7 eV on average.", "Coordinates of k are in the reciprocal axes of the conventional cell.", "The remaining notes are on the crystal's structure and ground state.", "The magnetic orders were compared without spin–orbit coupling, which is strong on Re, and can change which is lowest.", "r²SCAN can choose the wrong magnetic order, or give one to a crystal that really has none."], "caution": "Some of these results are doubtful; see the notes after them.", "structure": {"cell": {"a": 7.31, "b": 5.817, "c": 11.452}, "sites": [["Ba", "4c", 0.0315, 0.25, 0.2106], ["Ba", "4c", 0.3313, 0.25, 0.9224], ["Re", "4c", 0.3261, 0.25, 0.5646], ["O", "4a", 0, 0, 0], ["O", "4c", 0.226, 0.25, 0.4123], ["O", "4c", 0.4765, 0.25, 0.69], ["O", "8d", 0.1702, 0.0139, 0.6167]], "relaxed_in": "r²SCAN", "starting_structure": "a measured one from the Crystallography Open Database"}, "values": {"refractive_index_at_long_wavelengths": 2.28, "electronic_permittivity": 5.21, "refractive_index_at_589_nm": 2.46, "refractive_index_at_589_nm_by_polarisation": {"along a": 2.46, "along b": 2.65, "along c": 2.24}, "birefringence_at_long_wavelengths": 0.043, "birefringence_at_589_nm": 0.413, "abbe_number": null, "onset_of_direct_absorption_at_1_per_μm_eV": 1.47, "onset_above_band_gap_eV": 0.13, "onset_of_direct_absorption_at_10_per_μm_eV": 2.43, "direct_absorption_at_589_nm_per_μm": 4.4, "efficiency_of_an_ideal_solar_cell_0.5_μm_thick_by_direct_absorption_percent": 26.1}, "ground_state": {"method": "r²SCAN", "program": "dft", "energy_above_hull_meV_per_atom": 0, "magnetic_order": "antiferromagnetic"}, "notes_on_the_results": {"notes": ["Every transition is moved up by 1.22 eV, which makes the least direct gap 1.40 eV, as in HSE06. The band gap in HSE06 is 1.34 eV, and without phonons nothing is absorbed between the two.", "The transition across r²SCAN's least direct gap, at the zone-boundary point k = (0, 0.5, 0.5), is forbidden or nearly so: its Kane energy 2|p|²/m is under 0.01 eV. No transition at that point up to 3.0 eV higher has a mean Kane energy of 1 eV.", "Some polarisation reaches 1 per μm at 1.45 eV, and at 1.55 eV all of them do, a spread of 0.10 eV. By axis, it is first reached at 1.55 eV along a, 1.45 eV along b and 1.52 eV along c.", "Up to 8 eV, the mean ε₂, smoothed, has peaks of 4.1 at 2.6 eV, 8.0 at 5.6 eV and 4.1 at 6.5 eV.", "Light of 589 nm lies above the direct gap, so the index there is the real part of a complex one, which we haven't tested and which can change fast with the wavelength. The mean index doesn't rise from 656 nm to 486, where it is 2.44 and 2.41, so it has no Abbe number.", "Sunlight (AM1.5G) offers 35.1 mA/cm² above the band gap of 1.34 eV, of which a film 500 nm thick on a mirror, with no reflection at its front, absorbs 27.4 by direct transitions. With only the radiative loss of a perfect absorber with that gap, a film's efficiency would be 26.1%. That is as uncertain as the absorption near the edge.", "The shift exceeds the gap that it corrects, so the strength of the absorption near the edge is uncertain. Where that absorption is strong, the index is uncertain too, even at long wavelengths. In a magnet one shift for all transitions is crude, and those within an ion's own shell, which colour many such crystals, are missing. If p, d or f levels of Re form a band edge, spin–orbit coupling mixes them, which can brighten a weak or forbidden transition, though not one that parity forbids, and can shrink the spread between polarisations.", "HSE06 can hold up moments and open a false gap in a compound of a 4d or 5d metal that is really a metal, as many ruthenates and molybdates are.", "The remaining notes are on the crystal's structure and ground state.", "Against the structure on which the magnetic orders were first compared, the lowest one's relaxation strains the crystal by up to 2.0% and shifts atoms by up to 0.07 Å.", "Without a U, the gap in r²SCAN of a compound with moments on an open d shell can be several times too narrow."]}, "run_times": {"this_property": ["HSE06 single point with band energies (32 atoms, 18 k-points, bands at 7 k-points, spin-polarised): 3.6 min on 16 vCPUs (AMD EPYC).", "r²SCAN single point with independent-particle optics, 2 runs (32 atoms, 80 k-points, spin-polarised): 2.5 min (1 k-point for the optics, 98 empty bands) and 42 min (161 empty bands) on 16 vCPUs (AMD EPYC).", "Together these used 13 vCPU-hours."]}}